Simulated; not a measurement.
{"formula": "C30H28O4S4", "space_group": "P-1", "property": "relaxed structure and formation energy", "method": {"name": "r²SCAN+rVV10", "program": "dft", "known_error": "On molecular and organic crystals with hydrogen in our tests, none with a Hubbard U, it put 14 formation energies 0.1 eV per atom below their measured enthalpies, and made volumes 5% too small, on average. Its competing phases and elements may have used any of our builds. Put on one zero, their energies agreed within 0.13 meV per atom in nine of ten, but about one magnetic run in fifty ended in another state."}, "notes": ["The hull is built from a list of measured and predicted phases of these elements, in the same method. Most of those were relaxed by a learned potential and then loosely by DFT, which in a few left the potential's cell as it was.", "The formation energy leaves out zero-point energy, which matters with so much hydrogen.", "The cohesive energy is relative to free atoms, and not to free molecules.", "An organic compound can lie far above the hull and still keep, since its bonds change only over high barriers.", "The groups are judged by their atoms' distances, and leave out bonds to metals.", "A label such as C1 counts that element's sites, in the structure's order.", "The formation energy is relative to graphite, H₂ molecules, O₂ molecules and orthorhombic S₈.", "Our list of phases has no other structure of this formula, so none was compared.", "In a crystal of molecules, the gap in r²SCAN+rVV10 was typically 35 to 45% narrower than by G₀W₀ in our tests."], "structure": {"cell": {"a": 8.454, "b": 9.064, "c": 9.95, "alpha": 104.05, "beta": 106.06, "gamma": 108.66}, "sites": [["C", "2i", 0.0395, 0.2818, 0.004], ["C", "2i", 0.0459, 0.8271, 0.8142], ["C", "2i", 0.0715, 0.8418, 0.9624], ["C", "2i", 0.0943, 0.3166, 0.3035], ["C", "2i", 0.179, 0.4231, 0.12], ["C", "2i", 0.2064, 0.4408, 0.2687], ["C", "2i", 0.2114, 0.0311, 0.5337], ["C", "2i", 0.2198, 0.9353, 0.6238], ["C", "2i", 0.249, 0.9942, 0.4053], ["C", "2i", 0.267, 0.8004, 0.5847], ["C", "2i", 0.2975, 0.8626, 0.3667], ["C", "2i", 0.3069, 0.7662, 0.4562], ["C", "2i", 0.3107, 0.4666, 0.8073], ["C", "2i", 0.3848, 0.654, 0.8926], ["C", "2i", 0.4264, 0.7574, 0.7983], ["H", "2i", 0.017, 0.2672, 0.8881], ["H", "2i", 0.1807, 0.9532, 0.0522], ["H", "2i", 0.1728, 0.1336, 0.5632], ["H", "2i", 0.2138, 0.4425, 0.5112], ["H", "2i", 0.1733, 0.4185, 0.7243], ["H", "2i", 0.2412, 0.0703, 0.3368], ["H", "2i", 0.2683, 0.5208, 0.097], ["H", "2i", 0.2886, 0.6826, 0.9366], ["H", "2i", 0.3061, 0.3979, 0.8832], ["H", "2i", 0.3326, 0.8351, 0.2694], ["H", "2i", 0.3955, 0.4371, 0.749], ["H", "2i", 0.4683, 0.8902, 0.8602], ["H", "2i", 0.4664, 0.258, 0.2382], ["H", "2i", 0.4891, 0.3036, 0.0111], ["O", "2i", 0.1191, 0.331, 0.4458], ["O", "2i", 0.2645, 0.6988, 0.6659], ["S", "2i", 0.1812, 0.003, 0.7887], ["S", "2i", 0.3934, 0.6129, 0.4189]], "relaxed_in": "r²SCAN+rVV10", "before_relaxation": {"source": "a measured one from the Crystallography Open Database", "space_group": "P-1", "cell": {"a": 8.779, "b": 9.018, "c": 10.071, "alpha": 103.77, "beta": 105.15, "gamma": 109.52}, "sites": [["C", "2i", 0.0367, 0.2796, 0.0105], ["C", "2i", 0.0481, 0.8251, 0.8073], ["C", "2i", 0.0735, 0.842, 0.9535], ["C", "2i", 0.0894, 0.3185, 0.3059], ["C", "2i", 0.1739, 0.4201, 0.1224], ["C", "2i", 0.2011, 0.4399, 0.269], ["C", "2i", 0.2092, 0.0285, 0.5262], ["C", "2i", 0.2185, 0.9331, 0.6158], ["C", "2i", 0.248, 0.9936, 0.4007], ["C", "2i", 0.2674, 0.8006, 0.5787], ["C", "2i", 0.2983, 0.8645, 0.3642], ["C", "2i", 0.3075, 0.7673, 0.4528], ["C", "2i", 0.322, 0.4737, 0.8112], ["C", "2i", 0.3929, 0.6626, 0.8866], ["C", "2i", 0.4272, 0.7595, 0.7862], ["H", "2i", 0.0174, 0.2647, 0.9095], ["H", "2i", 0.169, 0.941, 0.0352], ["H", "2i", 0.1734, 0.1165, 0.5507], ["H", "2i", 0.187, 0.427, 0.5012], ["H", "2i", 0.202, 0.4325, 0.7422], ["H", "2i", 0.2397, 0.055, 0.3379], ["H", "2i", 0.2521, 0.5057, 0.1012], ["H", "2i", 0.311, 0.6908, 0.9268], ["H", "2i", 0.3155, 0.4172, 0.8843], ["H", "2i", 0.3265, 0.8376, 0.2788], ["H", "2i", 0.396, 0.4476, 0.7639], ["H", "2i", 0.467, 0.878, 0.8322], ["H", "2i", 0.4862, 0.2599, 0.2542], ["H", "2i", 0.496, 0.298, 0.0321], ["O", "2i", 0.1116, 0.3337, 0.4473], ["O", "2i", 0.2667, 0.6987, 0.6612], ["S", "2i", 0.1826, 0.0017, 0.78], ["S", "2i", 0.3874, 0.6115, 0.4125]]}}, "values": {"formation_energy_eV_per_atom": -0.102, "energy_above_hull_meV_per_atom": 189, "cohesive_energy_eV_per_atom": 4.96, "band_gap_eV": 3.16, "gap_is_direct": false, "least_direct_gap_eV": 3.19, "density_g_per_cm3": 1.49, "volume_Å3_per_atom": 9.8, "magnetic_order": "none", "covalent_groups_of_non_metals_per_formula_unit": {"C30H28O4S4": 1}, "dimensions_of_bonding": 0, "is_polar": false, "nearest_neighbours_Å": {"H–O": 0.98, "C–H": 1.08, "C–O": 1.34, "C–C": 1.38, "C–S": 1.76}, "neighbours": {"C1, C3, C5, C7, C9 and C11": "1 H at 1.08 to 1.09 Å and 2 C at 1.38 to 1.40 Å (C–C–C 119 to 121°)", "C2, C6, C8 and C12": "2 C at 1.39 to 1.41 Å (119 to 121° apart) and 1 S at 1.76 to 1.78 Å", "C4 and C10": "1 O at 1.34 to 1.36 Å and 2 C at 1.40 to 1.41 Å", "C13": "3 H at 1.09 Å and 1 C at 1.52 Å", "C14": "2 H at 1.09 Å (107° apart) and 2 C at 1.51 and 1.52 Å (C–C–C 113°)", "C15": "2 H at 1.10 Å (109° apart), 1 O at 1.45 Å and 1 C at 1.51 Å (O–C–C 108°)", "H1, H2, H3, H5, H6, H7, H8, H9, H10, H11, H12, H13 and H14": "1 C at 1.08 to 1.10 Å", "H4": "1 O at 0.98 Å, facing 1 O at 2.28 Å (O–H···O 143°)", "O1": "1 H at 0.98 Å and 1 C at 1.34 Å", "O2": "2 C at 1.36 and 1.45 Å (115° apart)", "S1 and S2": "2 C at 1.76 to 1.78 Å (103 to 109° apart)"}, "lowest_mixture_of_other_formulas": [{"formula": "CH4", "space_group": "I-43m", "share_of_atoms": 0.379, "formation_energy_eV_per_atom": -0.258, "structure_is_from": "the Materials Project"}, {"formula": "C", "share_of_atoms": 0.379}, {"formula": "H2O", "space_group": "R-3", "share_of_atoms": 0.182, "formation_energy_eV_per_atom": -1.067, "structure_is_from": "the Materials Project"}, {"formula": "S", "share_of_atoms": 0.061}], "energy_above_that_mixture_meV_per_atom": 189}, "measured": ["Measured at 150 K: a = 8.779 Å, b = 9.018 Å, c = 10.071 Å, α = 103.77°, β = 105.15° and γ = 109.52° (Journal of Organic Chemistry, 2007; COD 4024159). The relaxed volume is 4.5% smaller. In the measured cell, the relaxed fractional coordinates put every atom but H within 0.13 Å of its measured place, and every H within 0.28 Å. A measured place of H is often rough, above all where it was found with X-rays, which hardly see H and put it too near the atom that it is bonded to."], "notes_on_the_results": {"notes": ["DFT reaches this structure both by itself and after a learned potential has taken the relaxation's first steps. No distortion of lower symmetry was looked for, except any that an order of spins or orbitals brings, so the crystal may be unstable against one.", "The strongest bonds, judged by their lengths, form separate C₃₀H₂₈O₄S₄ groups, and the shortest contact between those is H–H at 2.24 Å. Between atoms other than H it is C–C at 3.28 Å.", "No moments survive from a start with parallel spins.", "The band gap is indirect, from the zone-boundary point k = (0.5, 0, −0.5) to the zone-boundary point k = (0.5, 0, 0). The least direct gap lies at the zone-boundary point k = (0.5, 0, −0.5). Here k is in the reciprocal axes of the conventional cell."]}, "run_times": {"relaxation_and_ground_state": ["The learned potential PET-MAD, first guess at the structure, which DFT may not use (66 atoms): 35 s on 4 vCPUs (Intel Xeon).", "r²SCAN+rVV10 single point, 2 runs (66 atoms, 18 k-points, spin-polarised): 16 to 18 s each on 16 vCPUs (AMD EPYC).", "r²SCAN+rVV10 relaxation, 5 runs (66 atoms): from 14 s (18 k-points, 2 steps) to 90 s (80 k-points, 2 steps) on 16 vCPUs, summing to 3.1 min.", "r²SCAN+rVV10 single point with band energies, 3 runs (66 atoms, 18 k-points): from 12 s (bands at 15 k-points) to 27 s (bands at 82 k-points) on 16 vCPUs (AMD EPYC), summing to 52 s.", "Together these used 76 vCPU-minutes."]}}